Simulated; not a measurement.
{"formula": "SrAl2O4", "space_group": "Pnma", "property": "refractive index and optical absorption", "method": {"name": "r²SCAN by independent particles, moved to HSE06's gap, without excitons, local fields, phonons or spin–orbit coupling", "program": "dft", "known_error": "In our tests on 54 crystals with direct gaps over 1.2 eV, it missed the refractive index measured below the gap by 3% on average, while Abbe numbers were about a quarter too high, and absorption near the edge was often only half the measured."}, "notes": ["The onsets share the error of HSE06's gap. In our tests on 19 crystals other than halides to which it gave over 6 eV, HSE06 missed the measured gap, mostly an edge of absorption, by 0.65 eV on average, and was usually too narrow.", "The remaining notes are on the crystal's structure and ground state.", "The gap in r²SCAN is typically 20 to 30% too narrow, by our tests."], "caution": "The crystal's structure or ground state is in some doubt; see the notes after the results.", "structure": {"cell": {"a": 9.231, "b": 2.906, "c": 10.6}, "sites": [["Sr", "4c", 0.243, 0.25, 0.1575], ["Al", "4c", 0.0635, 0.25, 0.3936], ["Al", "4c", 0.0783, 0.25, 0.8989], ["O", "4c", 0.0692, 0.25, 0.5726], ["O", "4c", 0.2989, 0.25, 0.8569], ["O", "4c", 0.3902, 0.25, 0.5147], ["O", "4c", 0.4743, 0.25, 0.2863]], "relaxed_in": "r²SCAN", "starting_structure": "a guess, made by putting other elements into a known structure and scaling its cell"}, "values": {"refractive_index_at_long_wavelengths": 1.8, "electronic_permittivity": 3.22, "refractive_index_at_589_nm": 1.81, "refractive_index_at_589_nm_by_polarisation": {"along a": 1.82, "along b": 1.81, "along c": 1.8}, "birefringence_at_long_wavelengths": 0.015, "birefringence_at_589_nm": 0.016, "abbe_number": 72, "onset_of_direct_absorption_at_1_per_μm_eV": 6.84, "onset_above_band_gap_eV": 0.59, "onset_of_direct_absorption_at_10_per_μm_eV": 7.65, "direct_absorption_at_589_nm_per_μm": 0, "efficiency_of_an_ideal_solar_cell_0.5_μm_thick_by_direct_absorption_percent": 0.0}, "measured": ["Measured on Sr(AlO2)2 (P21): refractive index 1.663 (at 589 nm, greatest principal value).", "Measured on Sr(AlO2)2 (P21): refractive index 1.649 (at 589 nm, least principal value)."], "ground_state": {"method": "r²SCAN", "program": "dft", "energy_above_hull_meV_per_atom": 162, "magnetic_order": "none"}, "notes_on_the_results": {"notes": ["Every transition is moved up by 1.08 eV, which makes the least direct gap 6.25 eV, as in HSE06. That is also its band gap.", "The transition across r²SCAN's least direct gap, at Γ, is forbidden or nearly so: its Kane energy 2|p|²/m is under 0.01 eV. The first transition at that point whose mean Kane energy is 1 eV or more lies 0.72 eV higher.", "Direct absorption that is under 1 per μm, but can still matter in a thick piece, begins at the least direct gap of 6.25 eV.", "Some polarisation reaches 1 per μm at 6.73 eV, and at 7.26 eV all of them do, a spread of 0.53 eV. By axis, it is first reached at 6.79 eV along a, 7.26 eV along b and 6.73 eV along c.", "Up to 13 eV, the mean ε₂, smoothed by 0.1 eV, has a peak of 4.9 at 10.4 eV.", "The remaining notes are on the crystal's structure and ground state.", "The crystal lies 162 meV per atom above another structure of this formula, a measured one (COD 2002284) in space group P2_1."]}, "run_times": {"this_property": ["HSE06 single point with band energies (28 atoms, 24 k-points, bands at 2 k-points): 32 s on 16 vCPUs (Intel Xeon).", "r²SCAN single point with independent-particle optics (28 atoms, 56 k-points, 28-point k-mesh for the optics, 169 bands, k·p interpolation between the k-points): 2.2 min on 4 vCPUs (Intel Xeon).", "r²SCAN single point with independent-particle optics (28 atoms, 56 k-points, 1 k-point for the optics, 67 empty bands): 33 s on 4 vCPUs (Intel Xeon).", "Together these used 20 vCPU-minutes."]}}